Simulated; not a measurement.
{"formula": "BaZn2GaAl", "space_group": "I4mm", "property": "Bader charges", "method": {"name": "r²SCAN, with Bader's analysis of the density", "program": "our DFT code", "known_error": "In our tests on over 100 crystals, our DFT code's and VASP's mean charges of an element differed by 0.01 e in the median, and by about 0.3 e at most, in perchlorates, where our DFT code's match a calculation with all the electrons."}, "notes": ["A Bader charge is not an oxidation state: in a salt it's usually smaller, and in an alloy it also counts how the atoms share the space.", "Our own script averages the atoms' charges, and gives any maximum of the density on a bond between two like atoms of a non-metal or metalloid to those atoms.", "Electrons between the atoms, as in an electride, count as an atom's unless the density has a maximum there."], "values": {"mean_charges_e": {"Ba": 1.19, "Zn": -0.44, "Ga": -0.66, "Al": 0.35}, "mean_basin_volumes_Å3": {"Ba": 26.3, "Zn": 21.1, "Ga": 24.3, "Al": 18.7}}, "structure": {"cell": {"a": 4.535, "c": 10.85}, "sites": [["Ba", "2a", 0, 0, 0], ["Zn", "4b", 0, 0.5, 0.2477], ["Ga", "2a", 0, 0, 0.6219], ["Al", "2a", 0, 0, 0.373]], "relaxed_in": "r²SCAN", "starting_structure": "a calculated one from the Open Quantum Materials Database"}, "ground_state": {"method": "r²SCAN", "program": "our DFT code", "energy_above_hull_meV_per_atom": 53, "magnetic_order": "none"}, "run_times": {"this_property": ["Our DFT code, r²SCAN single point with Bader charges (5 atoms, 864 k-points): 23 s on 4 vCPUs (AMD EPYC)."]}}